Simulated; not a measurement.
{"formula": "Cs2RaAm2O7", "space_group": "I4/mmm", "property": "band gap", "method": {"name": "HSE06, without phonons or spin–orbit coupling", "program": "our DFT code", "known_error": "We have no test on such magnets, and in our tests on four magnetic dioxides of actinides HSE06 missed the measured gap by 0.3 eV on average."}, "notes": ["Whether the gap is direct is judged in the zone of the magnetic cell, which is twice as large as the crystal's primitive cell and folds its bands.", "With americium this gap may depend on the code: in our one test, of its diiodide, VASP's was 0.4 eV narrower than our DFT code's.", "Spin–orbit coupling, which is left out, splits a partly filled f shell, and may change this gap markedly.", "The remaining notes are on the crystal's structure and ground state.", "Nearly all the compounds of Am and Ra from which the hull is built are copies of like elements' compounds, so a missing competing phase is likelier than usual.", "A partly filled 5f shell has several states in r²SCAN, and a calculation can end in one that is up to 0.1 eV per atom above the lowest, with another gap and another ranking of the magnetic orders. In our tests against measurement, r²SCAN bound trivalent americium too weakly, by about 0.8 eV for each Am atom, and tetravalent by 0.4. So it can make americium divalent where it really isn't.", "r²SCAN puts the filled 5f levels of americium too high and the empty ones too low, so the real gap may be much wider than r²SCAN's, as it was by 1.5 to 2 eV in our tests of three dioxides.", "r²SCAN can choose the wrong magnetic order, or give one to a crystal that really has none."], "caution": "The crystal's structure or ground state is in some doubt; see the notes after the results.", "structure": {"cell": {"a": 4.377, "c": 23.591}, "sites": [["Cs", "4e", 0, 0, 0.1913], ["Ra", "2a", 0, 0, 0], ["Am", "4e", 0, 0, 0.4081], ["O", "2b", 0, 0, 0.5], ["O", "4e", 0, 0, 0.3252], ["O", "8g", 0, 0.5, 0.0862]], "relaxed_in": "r²SCAN", "starting_structure": "a guess, made by putting other elements into another crystal's structure, with its cell estimated from like compounds, by learned potentials and a fit to DFT's volumes"}, "values": {"band_gap_eV": 2.77, "gap_type": "direct", "least_direct_gap_eV": 2.77, "band_gap_with_spin_orbit_eV": null}, "ground_state": {"method": "r²SCAN", "program": "our DFT code", "energy_above_hull_meV_per_atom": 0, "band_gap_eV": 1.16, "band_gap_with_spin_orbit_eV": 0.93, "magnetic_order": "antiferromagnetic"}, "notes_on_the_results": {"notes": ["HSE06 with spin–orbit coupling isn't set up here for magnets. The change that the coupling makes in r²SCAN would leave a gap of 2.54 eV, but what it does to this partly filled shell there needn't hold in HSE06.", "The remaining notes are on the crystal's structure and ground state.", "The ground state's moments on americium are the spins alone, without the orbital moments that spin–orbit coupling brings. The real moments on americium, and their order, may be quite different, or they may vanish."]}, "run_times": {"this_property": ["Our DFT code, HSE06 single point with band energies, 2 runs (24 atoms, 15 k-points, spin-polarised): 5.1 min (bands at 1 k-point) and 7.5 min (bands at 3 k-points) on 32 vCPUs (Intel Xeon).", "Our DFT code, PBEsol+U single point, 2 runs (24 atoms, 9 k-points, spin-polarised): 22 to 30 s each on 4 vCPUs (Intel Xeon).", "Our DFT code, PBEsol+U search for the lowest filling of the orbitals (24 atoms, 9 k-points, spin-polarised, light settings): 22 s on 4 vCPUs (Intel Xeon).", "Our DFT code, HSE06 single point (24 atoms, 15 k-points, spin-polarised): 4.2 min on 32 vCPUs (Intel Xeon).", "Together these used 9.0 vCPU-hours."]}}